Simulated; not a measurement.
{"formula": "ThCl4", "space_group": "I4_1/amd", "property": "point defect", "of": {"defect": "Nb on Th's site"}, "method": {"name": "HSE06 supercell at one k-point, with the atoms held where r²SCAN+rVV10 left them after a search in PBEsol, and corrected for its size", "program": "VASP 6.6.1, with our DFT code for the band gap and the permittivities, and pydefect 0.10.1 for the correction"}, "notes": ["Charges from +1 to −3 were calculated, in a supercell of 50 atoms whose images lie 11.3 Å apart. There, at one mean-value k-point, away from Γ, VASP relaxed 25 defect structures with PBEsol, and then, with r²SCAN+rVV10, the best at each charge that the defect held. A relaxation stops, often at its first step in the second functional, once it is predicted to gain under 4 meV more in the first or 8 meV in the second, and that gain is counted. One that runs out of steps may have up to 50 meV left. The size correction (after Kumagai and Oba) uses a static permittivity of 6.5 to 11.2 by axis.", "Each charge's spin was chosen at a k-point that splits degenerate levels, and in PBEsol unless another came close there, so a higher one may be the true one. Only the nearest neighbours are listed, so longer bonds may be left out.", "The remaining notes are on the crystal's structure and ground state.", "A real form can lie above another if it is made at high pressure or temperature. DFT can also misrank two forms, as r²SCAN puts rutile above anatase, and hcp Co above bcc.", "The gap of a halide in r²SCAN+rVV10 is typically 25 to 35% too narrow, by our tests.", "With spin–orbit coupling a gap in r²SCAN+rVV10 is usually too narrow, so it needn't be nearer the real one than the gap without."], "caution": "Some of these results are doubtful; see the notes after them.", "structure": {"origin_choice": 2, "cell": {"a": 8.508, "c": 7.46}, "sites": [["Th", "4a", 0, 0.75, 0.125], ["Cl", "16h", 0, 0.0629, 0.2024]], "relaxed_in": "r²SCAN+rVV10", "starting_structure": "a measured one from the Crystallography Open Database"}, "values": {"host_band_gap_eV": 5.32, "stable_charges": [1, 0, -1, -2], "transition_levels": [{"charges": "+1/0", "above_valence_band_eV": 1.89, "below_conduction_band_eV": 3.42}, {"charges": "0/-1", "above_valence_band_eV": 2.82, "below_conduction_band_eV": 2.5}, {"charges": "-1/-2", "above_valence_band_eV": 4.15, "below_conduction_band_eV": 1.16}]}, "ground_state": {"method": "r²SCAN+rVV10", "program": "our DFT code", "energy_above_hull_meV_per_atom": 14, "magnetic_order": "none"}, "notes_on_the_results": {"notes": ["VASP then ran HSE06 on five of the defect's structures and on the perfect cell, with the atoms held. Those are the states that were stable in r²SCAN or might become so, with any other spin that lay lowest in PBEsol but that neither of the two could hold, and the hybrid hasn't tested any other charge. The valence-band top is the perfect cell's highest level, moved by r²SCAN's step from its k-point to the true top, and the gap of 5.3 eV is HSE06's by our DFT code. These values leave out spin–orbit coupling, which narrows the ground state's gap by 0.13 eV.", "As the Fermi level rises through the gap, the defect's charge goes from +1 to 0, then −1, then −2. (+1/0) lies 1.89 eV above the valence-band top and 3.42 eV below the conduction-band bottom. (0/−1) lies 2.82 eV above the valence-band top and 2.50 eV below the conduction-band bottom. (−1/−2) lies 4.15 eV above the valence-band top and 1.16 eV below the conduction-band bottom.", "Counting from the valence-band top, the study from r²SCAN+rVV10's energies, in the same gap, has (+1/0) at 2.10 eV; (0/−1) at 2.91 eV; (−1/−2) at 4.11 eV.", "At a charge of +1, it has 8 Cl at 2.41 to 2.72 Å, where Th had 8 Cl at 2.72 to 2.92 Å. At a charge of 0, with one unpaired electron and 94% of the atoms' spin on one Nb, it has 7 Cl at 2.42 to 2.69 Å, where Th had 8 Cl at 2.72 to 2.92 Å (of which 1 Cl is now 3.89 Å away), and lies 0.4 Å off the site. At a charge of −1, with two unpaired electrons and 96% of the atoms' spin on one Nb, it has 7 Cl at 2.51 to 2.72 Å, where Th had 8 Cl at 2.72 to 2.92 Å (of which 1 Cl is now 3.91 Å away), and lies 0.4 Å off the site. At a charge of −2, with three unpaired electrons and 97% of the atoms' spin on one Nb, it has 6 Cl at 2.58 to 2.65 Å, where Th had 8 Cl at 2.72 to 2.92 Å (of which 2 Cl are now 3.96 Å away), and lies 0.8 Å off the site.", "In HSE06 some of the charge is in a band at a charge of −3, so that state is left out.", "Where Nb has a partly filled d or f shell, its levels are less sure, since its structures and spins come from semilocal functionals, and a hybrid too can misplace such a shell. Much of the conduction-band bottom lies on Th, whose 5f levels r²SCAN+rVV10 misplaces, so the defect's levels are less sure than usual.", "HSE06 often makes so wide a gap too narrow, by a few tenths of an eV or, in the widest, by over 2 eV, so levels may lie further from one edge or both than is given, and one just inside the true gap may be missed.", "The remaining notes are on the crystal's structure and ground state.", "The crystal lies 14 meV per atom above another structure of this formula, one from the Materials Project in space group I4_1/a."], "on_the_method": {"known_error": "Twenty donors' levels were 0.13 eV from measured ones on average, but the eight deeper than 0.1 eV were 0.3 off and the worst 1.2."}}, "run_times": {"this_property": ["Our DFT code, r²SCAN single point, 2 runs (10 atoms): 5 s (32 k-points) and 11 s (144 k-points) on 4 vCPUs (AMD EPYC).", "Our DFT code, r²SCAN single point with band energies, 3 runs (10 atoms, 32 k-points): from 6 s (bands at 17 k-points) to 11 s (bands at 18 k-points) on 4 vCPUs (AMD EPYC), summing to 25 s.", "Our DFT code, HSE06 single point with band energies, 2 runs (10 atoms, 3×3×3 k-mesh): 25 s (bands at 1 k-point) and 33 s (bands at 2 k-points) on 16 vCPUs (AMD EPYC).", "Our DFT code, r²SCAN single point with band energies (10 atoms, 4×4×4 k-mesh, bands at 4 k-points): 8 s on 4 vCPUs (AMD EPYC).", "Our DFT code, r²SCAN DFPT Γ-point phonons, permittivity and Born charges with their ground state (10 atoms, 32 k-points, further k-points of its own for the field's response): 18 s on 16 vCPUs (AMD EPYC).", "pydefect, finite-size charge corrections, 31 runs: 2 to 3 s each on 4 vCPUs, summing to 74 s.", "Its runs, timed or not, include those on the perfect crystal, and the semilocal search for the defect's structures."]}}